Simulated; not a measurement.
{"formula": "BaAgScS3", "space_group": "P2_1/m", "property": "Seebeck coefficient against doping and temperature", "of": {"carriers": "electrons"}, "method": {"name": "Boltzmann equation at a constant relaxation time, on r²SCAN's bands with spin–orbit coupling", "program": "The DFT code and BoltzTraP2 26.3.1", "known_error": "In our only tests with gaps over 1 eV in r²SCAN, on three oxides and TiCoSb, whose gaps reach 2.2 eV, it fell short of all 14 measured coefficients, typically by a third."}, "notes": ["BoltzTraP2 interpolated the bands from 270 k-points that symmetry leaves distinct, and misses further points near the edges by about 1 meV.", "Each mass is that of one parabolic band with as many electrons and the same conductivity or Seebeck coefficient. Those are of the electrons alone, and count the undoped crystal's own among them.", "While one sign of carrier conducts, the coefficient depends on how the relaxation time changes with energy, and not on its length. The second set of values has scattering in proportion to the density of states, which in doped crystals missed measurements by more, nearly always falling short, and sometimes had the wrong sign.", "The highest power factor is sought among the dopings of 10¹⁷ to 10²¹ per cm³ that give the coefficient the carriers' own sign, and leave the Fermi level within 0.5 eV of the gap.", "Doping only moves the Fermi level in the static crystal's bands, which is crude at 10²¹ per cm³. Phonon drag and polarons are left out, and whether the crystal can be so doped or so heated isn't calculated.", "The remaining notes are on the crystal's structure and ground state.", "r²SCAN puts Cu's and Ag's filled d levels too high, so such a compound's gap is typically 0.6 to 1.1 eV too narrow, and can close."], "caution": "Some of these results are doubtful; see the notes after them.", "values": {"net_doping_per_cm3": [1e+18, 1e+19, 1e+20, 1e+21], "seebeck_coefficient_microvolt_per_K": {"300 K": [-454, -261, -100, -22], "600 K": [-546, -349, -164, -41], "900 K": [-571, -397, -206, -59]}, "seebeck_coefficient_with_scattering_by_density_of_states_microvolt_per_K": {"300 K": [-399, -209, -63, 0], "600 K": [-494, -299, -126, -4], "900 K": [-538, -352, -166, -13]}, "seebeck_coefficient_by_axis_microvolt_per_K": {"best conducting": {"300 K": [-457, -263, -104, -22], "600 K": [-550, -353, -168, -44], "900 K": [-565, -402, -211, -65]}, "second": {"300 K": [-455, -261, -101, -18], "600 K": [-546, -349, -164, -34], "900 K": [-587, -396, -204, -47]}, "third": {"300 K": [-438, -243, -66, -55], "600 K": [-504, -306, -112, -82], "900 K": [-513, -347, -156, -98]}}, "conductivity_over_relaxation_time_1e18_per_ohm_m_s": {"300 K": [0.047, 0.47, 4.4, 32], "600 K": [0.044, 0.44, 4.2, 32], "900 K": [0.043, 0.41, 4.0, 31]}, "conductivity_over_relaxation_time_by_axis_1e18_per_ohm_m_s": {"best conducting": {"300 K": [0.071, 0.71, 6.8, 55], "600 K": [0.068, 0.68, 6.6, 54], "900 K": [0.069, 0.65, 6.4, 53]}, "second": {"300 K": [0.059, 0.59, 5.6, 40], "600 K": [0.056, 0.56, 5.3, 39], "900 K": [0.054, 0.52, 5.1, 37]}, "third": {"300 K": [0.012, 0.11, 0.88, 2.6], "600 K": [0.0086, 0.084, 0.67, 2.7], "900 K": [0.0068, 0.064, 0.53, 2.8]}}, "undoped_seebeck_coefficient_microvolt_per_K": {"600 K": -268, "900 K": -225}, "undoped_seebeck_coefficient_with_scattering_by_density_of_states_microvolt_per_K": {"600 K": -589, "900 K": -442}, "undoped_seebeck_coefficient_by_axis_microvolt_per_K": {"best conducting": {"600 K": -49, "900 K": -63}, "second": {"600 K": -726, "900 K": -571}, "third": {"600 K": -127, "900 K": -92}}, "undoped_conductivity_over_relaxation_time_1e18_per_ohm_m_s": {"600 K": 0.00021, "900 K": 0.011}, "undoped_conductivity_over_relaxation_time_by_axis_1e18_per_ohm_m_s": {"best conducting": {"600 K": 0.00038, "900 K": 0.02}, "second": {"600 K": 0.0002, "900 K": 0.01}, "third": {"600 K": 4.6e-05, "900 K": 0.0019}}, "undoped_carriers_of_each_sign_per_cm3": {"600 K": 3000000000000000.0, "900 K": 1.7e+17}, "fermi_level_above_the_conduction_band_bottom_eV": {"300 K": [-0.07, -0.01, 0.1, 0.45], "600 K": [-0.2, -0.08, 0.07, 0.44], "900 K": [-0.35, -0.17, 0.03, 0.43]}, "conductivity_mass_in_electron_masses": {"300 K": [0.6, 0.6, 0.63, 0.87], "600 K": [0.64, 0.64, 0.67, 0.89], "900 K": [0.68, 0.68, 0.71, 0.92]}, "seebeck_mass_in_electron_masses": {"300 K": [0.74, 0.74, 0.77, 0.72], "600 K": [0.75, 0.75, 0.75, 0.69], "900 K": [0.73, 0.73, 0.72, 0.67]}, "highest_power_factor_over_relaxation_time_1e10_W_per_m_K2_s": {"300 K": 4.6, "600 K": 11, "900 K": 18}, "doping_at_that_power_factor_per_cm3": {"300 K": 6e+19, "600 K": 1e+20, "900 K": 2e+20}, "seebeck_coefficient_at_that_power_factor_microvolt_per_K": {"300 K": -131, "600 K": -150, "900 K": -158}, "gap_of_these_bands_eV": 1.04}, "structure": {"cell": {"a": 8.046, "b": 4.003, "c": 9.129, "beta": 107.89}, "sites": [["Ag", "2e", 0.0951, 0.25, 0.0954], ["Ba", "2e", 0.2246, 0.25, 0.756], ["Sc", "2e", 0.6778, 0.25, 0.6514], ["S", "2e", 0.111, 0.25, 0.3723], ["S", "2e", 0.542, 0.25, 0.3586], ["S", "2e", 0.731, 0.25, 0.9525]], "relaxed_in": "r²SCAN", "starting_structure": "a calculated one from the Open Quantum Materials Database"}, "ground_state": {"method": "r²SCAN", "program": "dft", "energy_above_hull_meV_per_atom": 25, "magnetic_order": "none"}, "notes_on_the_results": {"notes": ["The undoped crystal's own electrons and holes change the coefficient by 10 μV/K or more up to 10¹⁸ per cm³ at 900 K, and the second set's often at heavier doping and lower temperature too. Those values hang on the gap, and on giving electrons and holes the same relaxation time. r²SCAN usually makes a gap too narrow. HSE06 gives these bands a gap of 1.66 eV.", "The bands have a gap of 1.04 eV, against a gap of 1.05 eV without spin–orbit coupling.", "Within 0.3 eV of their bottom, the conduction bands have minima at the zone-boundary point k = (0, 0, 0.5) (one valley). Here k is in the reciprocal axes of the conventional cell. Valleys with a barrier of under 15 meV between them count as one.", "The undoped values hang on the gap, and the coefficient above all on the assumption that electrons and holes have the same relaxation time. At 600 K they hold only for a perfect crystal, since a real one's defects can outnumber so few carriers. At 600 K the coefficient can be tens of μV/K off, since the sums count no state over 18 kT from the Fermi level. At 300 K the gap is too wide for the sums to give them.", "The values without an axis are for grains of all orientations side by side. In so low a symmetry the axes are the conductivity's principal ones, which are found anew at each doping and temperature. It can conduct under 5% as well along the third as it does at best, so the coefficient there is of little use, and a few carriers of the other sign can set it."]}, "run_times": {"this_property": ["r²SCAN+SOC single point with band energies, 3 runs (12 atoms, 36 k-points): from 12 s (bands at 46 k-points) to 47 s (bands at 145 k-points) on 16 vCPUs (AMD EPYC), summing to 82 s.", "BoltzTraP2, band interpolation and Boltzmann transport (12 atoms, 9 bands, 270 irreducible k-points): 4 s on 4 vCPUs (AMD EPYC).", "BoltzTraP2, band interpolation and search for valleys (12 atoms, 9 bands, 270 irreducible k-points): 2 s on 4 vCPUs (AMD EPYC).", "Together these used 22 vCPU-minutes."]}}